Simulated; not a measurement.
{"material": "Sr(111) on V-ended V₂AlC(0001) (211 MAX structure)", "family": "metal films on conducting carbides and nitrides", "design": {"metal": "Sr(111)", "substrate": "V2AlC(0001):V"}, "interface": "Sr(111) on V-ended V₂AlC(0001) (211 MAX structure)", "metal_structure": "fcc", "model": "A clean film on a clean face, at 0 K. It is strained to a common cell with at least six of its atoms to a layer, and never to a smaller one or a multiple of that, even where the two lattices match, so it usually meets the face at many different sites. The work of adhesion is the work to part them, or twice the metal's surface energy if that is less. The contact angle follows from it by the Young–Dupré equation.", "method": "r²SCAN+rVV10 with PAW at 450 eV, in the DFT code. The learned potential PET-MAD searched for the face's reconstruction and the film's placing, and DFT relaxed the lowest that it found, with the ceramic's lower half held and the film's outer layers rigid. There is no dipole correction. Each material's crystal and surface energy, and an insulator's band edges, were calculated once beforehand, and aren't among this design's timed runs.", "check_against_measurements": {"summary": "The work of adhesion was compared with published wetting, mostly read at second hand (Samsonov 1980, Xiao 1996, Nicholas 1998, Frage 2002, and others). Nearly all is of liquid drops, whose works were divided by 0.78, the median ratio of the liquids' measured tensions to the calculated surface energies. Only six pairs on these crystals were scored, too few for a verdict. Changes between Ag, Cu, Co and Ni on TiN were 0.89 J/m² off, against 1.68 for predicting none. The one change of substrate was 2.7 J/m² off, against a single doubtful angle for Co on ZrN, so the least change is supported only for a change of metal. On TiN and TiC, Ag, Cu, Co and Sn came out 0.5 to 1.2 J/m² too high. Pairs that reacted in the laboratory or were disputed were left out, though some are allowed here, such as Co on TiC. The angle was not scored, and the height is unchecked. Those six are all on the rock salt structure. Two that were found later, Cu on Mo₂C and Ag on Ti₂SnC, were missed by 0.1 and 0.2 J/m². The second was calculated to wet fully, so its value is just twice silver's surface energy. The other structures are unchecked, as are films of Sb, Bi and compounds.", "properties": {"work of adhesion": {"bar": "missed, with an error in a change of 1.30 J/m² where at most 0.45 was allowed, on 4 independent changes where 8 were needed", "least_change_taken_as_resolved": "1.5 J/m²"}}}, "warnings": ["This face's ending names its highest atoms, or an ionic crystal's highest cation, which needn't make up its whole outer plane."], "work_of_adhesion_J_per_m2": 0.86, "work_to_part_J_per_m2": 2.0, "work_to_part_before_sides_relax_J_per_m2": 2.05, "work_to_part_by_PET_MAD_J_per_m2": 1.9, "given_back_as_sides_relax_J_per_m2": {"film": 0.02, "ceramic": 0.03}, "contact_angle_degrees": 0, "metal_surface_energy_J_per_m2": 0.43, "ceramic_surface_energy_mean_of_both_faces_J_per_m2": 2.72, "first_layer_above_highest_ceramic_atom_angstrom": 2.91, "first_layer_to_nearest_ceramic_atom": {"Sr–Al": {"least_angstrom": 7.34, "mean_angstrom": 7.4, "film_atoms": 7, "film_atoms_near_the_least": 7, "near_means_within_angstrom": 0.35}, "Sr–V": {"least_angstrom": 3.03, "mean_angstrom": 3.16, "film_atoms": 7, "film_atoms_near_the_least": 7, "near_means_within_angstrom": 0.35}, "Sr–C": {"least_angstrom": 4.01, "mean_angstrom": 4.14, "film_atoms": 7, "film_atoms_near_the_least": 7, "near_means_within_angstrom": 0.35}}, "in_the_top_angstrom_of_a_cell_of_the_bare_face": "1 V", "area_angstrom2": 114.9, "film_principal_strains": [0.0151, 0.0151], "angle_as_laid_between_film_shortest_in_plane_bond_and_face_shortest_repeat_degrees": 19.1, "k_mesh": [3, 3, 1], "crystals": ["V₂AlC is indexed in P63/mmc, with a = 2.880 Å, c = 13.098 Å, as DFT relaxed it. It started from the Materials Project's entry mp-1025497, which PET-MAD relaxed first."], "structure_relaxed_by_PET_MAD": {"cell_angstrom": [[11.52, 0.0, 0.0], [-5.76, 9.977, 0.0], [0.0, 0.0, 35.53]], "elements": ["Al", "Al", "Al", "Al", "Al", "Al", "Al", "Al", "Al", "Al", "Al", "Al", "Al", "Al", "Al", "Al", "V", "V", "V", "V", "V", "V", "V", "V", "V", "V", "V", "V", "V", "V", "V", "V", "C", "C", "C", "C", "C", "C", "C", "C", "C", "C", "C", "C", "C", "C", "C", "C", "V", "V", "V", "V", "V", "V", "V", "V", "V", "V", "V", "V", "V", "V", "V", "V", "Al", "Al", "Al", "Al", "Al", "Al", "Al", "Al", "Al", "Al", "Al", "Al", "Al", "Al", "Al", "Al", "V", "V", "V", "V", "V", "V", "V", "V", "V", "V", "V", "V", "V", "V", "V", "V", "C", "C", "C", "C", "C", "C", "C", "C", "C", "C", "C", "C", "C", "C", "C", "C", "V", "V", "V", "V", "V", "V", "V", "V", "V", "V", "V", "V", "V", "V", "V", "V", "Sr", "Sr", "Sr", "Sr", "Sr", "Sr", "Sr", "Sr", "Sr", "Sr", "Sr", "Sr", "Sr", "Sr", "Sr", "Sr", "Sr", "Sr", "Sr", "Sr", "Sr", "Sr", "Sr", "Sr", "Sr", "Sr", "Sr", "Sr"], "positions_angstrom": [[0.001, 1.662, 5.5], [-1.439, 4.156, 5.5], [-2.879, 6.65, 5.5], [-4.319, 9.144, 5.5], [2.881, 1.662, 5.5], [1.441, 4.156, 5.5], [0.001, 6.65, 5.5], [-1.439, 9.144, 5.5], [5.761, 1.662, 5.5], [4.321, 4.156, 5.5], [2.881, 6.65, 5.5], [1.441, 9.144, 5.5], [8.641, 1.662, 5.5], [7.201, 4.156, 5.5], [5.761, 6.65, 5.5], [4.321, 9.144, 5.5], [1.44, 0.832, 7.651], [-0.0, 3.326, 7.651], [-1.44, 5.82, 7.651], [-2.88, 8.314, 7.651], [4.32, 0.832, 7.651], [2.88, 3.326, 7.651], [1.44, 5.82, 7.651], [-0.0, 8.314, 7.651], [7.2, 0.832, 7.651], [5.76, 3.326, 7.651], [4.32, 5.82, 7.651], [2.88, 8.314, 7.651], [10.08, 0.832, 7.651], [8.64, 3.326, 7.651], [7.2, 5.82, 7.651], [5.76, 8.314, 7.651], [5.76, 9.976, 8.779], [10.08, 2.494, 8.779], [8.64, 4.988, 8.779], [7.2, 7.482, 8.779], [-2.88, 9.976, 8.779], [1.44, 2.494, 8.779], [-0.0, 4.988, 8.779], [-1.44, 7.482, 8.779], [-0.0, 9.976, 8.779], [4.32, 2.494, 8.779], [2.88, 4.988, 8.779], [1.44, 7.482, 8.779], [2.88, 9.976, 8.779], [7.2, 2.494, 8.779], [5.76, 4.988, 8.779], [4.32, 7.482, 8.779], [0.0, 1.663, 9.905], [-1.44, 4.157, 9.905], [-2.88, 6.651, 9.905], [-4.32, 9.145, 9.905], [2.88, 1.663, 9.905], [1.44, 4.157, 9.905], [-0.0, 6.651, 9.905], [-1.44, 9.145, 9.905], [5.76, 1.663, 9.905], [4.32, 4.157, 9.905], [2.88, 6.651, 9.905], [1.44, 9.145, 9.905], [8.64, 1.663, 9.905], [7.2, 4.157, 9.905], [5.76, 6.651, 9.905], [4.32, 9.145, 9.905], [1.439, 0.833, 12.073], [-0.001, 3.328, 12.077], [-1.441, 5.81, 12.073], [-2.881, 8.312, 12.07], [4.325, 0.834, 12.073], [2.879, 3.328, 12.076], [1.442, 5.816, 12.076], [0.002, 8.31, 12.073], [7.201, 0.835, 12.08], [5.755, 3.322, 12.077], [4.315, 5.816, 12.076], [2.882, 8.31, 12.078], [10.072, 0.829, 12.08], [8.642, 3.318, 12.08], [7.195, 5.816, 12.073], [5.752, 8.315, 12.073], [-0.019, 1.665, 14.254], [-1.437, 4.145, 14.283], [-2.87, 6.644, 14.246], [-4.326, 9.132, 14.245], [2.908, 1.67, 14.256], [1.449, 4.161, 14.272], [-0.003, 6.616, 14.255], [-1.443, 9.15, 14.246], [5.764, 1.663, 14.284], [4.308, 4.153, 14.272], [2.884, 6.636, 14.273], [1.457, 9.152, 14.256], [8.64, 1.657, 14.292], [7.203, 4.131, 14.254], [5.737, 6.663, 14.255], [4.312, 9.14, 14.284], [5.75, 9.968, 15.388], [10.079, 2.501, 15.43], [8.648, 4.977, 15.388], [7.2, 7.484, 15.369], [-2.872, 9.967, 15.368], [1.453, 2.488, 15.369], [-0.012, 4.972, 15.419], [-1.448, 7.473, 15.368], [0.002, 9.98, 15.388], [4.335, 2.483, 15.422], [2.88, 4.983, 15.435], [1.433, 7.466, 15.37], [2.891, 9.966, 15.434], [7.19, 2.481, 15.431], [5.754, 4.995, 15.368], [4.318, 7.493, 15.422], [1.44, 0.818, 16.397], [0.046, 3.301, 16.476], [-1.461, 5.832, 16.497], [-2.882, 8.309, 16.475], [4.318, 0.799, 16.498], [2.889, 3.291, 16.484], [1.408, 5.82, 16.482], [-0.007, 8.31, 16.398], [7.2, 0.794, 16.492], [5.753, 3.371, 16.476], [4.341, 5.838, 16.48], [2.84, 8.276, 16.48], [10.107, 0.846, 16.491], [8.61, 3.334, 16.49], [7.205, 5.816, 16.399], [5.786, 8.321, 16.497], [2.895, 5.005, 19.36], [-1.257, 3.708, 19.349], [6.082, 2.06, 19.358], [-0.312, 7.989, 19.259], [7.077, 6.285, 19.263], [-3.861, 10.712, 19.262], [3.838, 9.24, 19.356], [5.369, 4.556, 23.042], [1.23, 3.122, 23.048], [8.638, 1.703, 23.024], [2.074, 7.4, 23.038], [-2.035, 6.002, 23.033], [-1.234, 10.272, 23.041], [6.189, 8.817, 23.047], [7.825, 4.084, 26.528], [3.711, 2.658, 26.528], [-0.403, 1.233, 26.528], [4.534, 6.934, 26.528], [0.42, 5.509, 26.528], [1.242, 9.784, 26.528], [-2.872, 8.359, 26.528], [2.888, 5.034, 30.03], [-1.226, 3.608, 30.03], [6.179, 2.183, 30.03], [-0.403, 7.884, 30.03], [7.002, 6.459, 30.03], [-3.695, 10.735, 30.03], [3.711, 9.309, 30.03]]}, "structure_relaxed_by_DFT": {"cell_angstrom": [[11.52, 0.0, 0.0], [-5.76, 9.977, 0.0], [0.0, 0.0, 35.53]], "elements": ["Al", "Al", "Al", "Al", "Al", "Al", "Al", "Al", "Al", "Al", "Al", "Al", "Al", "Al", "Al", "Al", "V", "V", "V", "V", "V", "V", "V", "V", "V", "V", "V", "V", "V", "V", "V", "V", "C", "C", "C", "C", "C", "C", "C", "C", "C", "C", "C", "C", "C", "C", "C", "C", "V", "V", "V", "V", "V", "V", "V", "V", "V", "V", "V", "V", "V", "V", "V", "V", "Al", "Al", "Al", "Al", "Al", "Al", "Al", "Al", "Al", "Al", "Al", "Al", "Al", "Al", "Al", "Al", "V", "V", "V", "V", "V", "V", "V", "V", "V", "V", "V", "V", "V", "V", "V", "V", "C", "C", "C", "C", "C", "C", "C", "C", "C", "C", "C", "C", "C", "C", "C", "C", "V", "V", "V", "V", "V", "V", "V", "V", "V", "V", "V", "V", "V", "V", "V", "V", "Sr", "Sr", "Sr", "Sr", "Sr", "Sr", "Sr", "Sr", "Sr", "Sr", "Sr", "Sr", "Sr", "Sr", "Sr", "Sr", "Sr", "Sr", "Sr", "Sr", "Sr", "Sr", "Sr", "Sr", "Sr", "Sr", "Sr", "Sr"], "positions_angstrom": [[0.001, 1.662, 5.5], [-1.439, 4.156, 5.5], [-2.879, 6.65, 5.5], [-4.319, 9.144, 5.5], [2.881, 1.662, 5.5], [1.441, 4.156, 5.5], [0.001, 6.65, 5.5], [-1.439, 9.144, 5.5], [5.761, 1.662, 5.5], [4.321, 4.156, 5.5], [2.881, 6.65, 5.5], [1.441, 9.144, 5.5], [8.641, 1.662, 5.5], [7.201, 4.156, 5.5], [5.761, 6.65, 5.5], [4.321, 9.144, 5.5], [1.44, 0.832, 7.651], [-0.0, 3.326, 7.651], [-1.44, 5.82, 7.651], [-2.88, 8.314, 7.651], [4.32, 0.832, 7.651], [2.88, 3.326, 7.651], [1.44, 5.82, 7.651], [-0.0, 8.314, 7.651], [7.2, 0.832, 7.651], [5.76, 3.326, 7.651], [4.32, 5.82, 7.651], [2.88, 8.314, 7.651], [10.08, 0.832, 7.651], [8.64, 3.326, 7.651], [7.2, 5.82, 7.651], [5.76, 8.314, 7.651], [5.76, 9.976, 8.779], [10.08, 2.494, 8.779], [8.64, 4.988, 8.779], [7.2, 7.482, 8.779], [-2.88, 9.976, 8.779], [1.44, 2.494, 8.779], [-0.0, 4.988, 8.779], [-1.44, 7.482, 8.779], [-0.0, 9.976, 8.779], [4.32, 2.494, 8.779], [2.88, 4.988, 8.779], [1.44, 7.482, 8.779], [2.88, 9.976, 8.779], [7.2, 2.494, 8.779], [5.76, 4.988, 8.779], [4.32, 7.482, 8.779], [0.0, 1.663, 9.905], [-1.44, 4.157, 9.905], [-2.88, 6.651, 9.905], [-4.32, 9.145, 9.905], [2.88, 1.663, 9.905], [1.44, 4.157, 9.905], [0.0, 6.651, 9.905], [-1.44, 9.145, 9.905], [5.76, 1.663, 9.905], [4.32, 4.157, 9.905], [2.88, 6.651, 9.905], [1.44, 9.145, 9.905], [8.64, 1.663, 9.905], [7.2, 4.157, 9.905], [5.76, 6.651, 9.905], [4.32, 9.145, 9.905], [1.443, 0.831, 12.049], [0.001, 3.328, 12.049], [-1.44, 5.82, 12.05], [-2.879, 8.314, 12.049], [4.322, 0.832, 12.05], [2.88, 3.326, 12.049], [1.441, 5.821, 12.049], [-0.001, 8.314, 12.049], [7.2, 0.835, 12.049], [5.76, 3.325, 12.049], [4.321, 5.819, 12.049], [2.882, 8.314, 12.049], [10.079, 0.83, 12.049], [8.644, 3.325, 12.049], [7.201, 5.822, 12.049], [5.761, 8.316, 12.05], [-0.004, 1.664, 14.2], [-1.436, 4.157, 14.21], [-2.878, 6.655, 14.208], [-4.316, 9.145, 14.208], [2.886, 1.663, 14.208], [1.442, 4.164, 14.205], [-0.001, 6.65, 14.207], [-1.441, 9.146, 14.208], [5.762, 1.667, 14.211], [4.316, 4.156, 14.205], [2.886, 6.65, 14.204], [1.444, 9.153, 14.201], [8.641, 1.664, 14.204], [7.205, 4.154, 14.2], [5.76, 6.657, 14.207], [4.319, 9.147, 14.21], [5.751, 9.974, 15.339], [10.082, 2.502, 15.345], [8.65, 4.983, 15.34], [7.203, 7.487, 15.347], [-2.876, 9.976, 15.348], [1.445, 2.497, 15.332], [-0.001, 4.992, 15.35], [-1.442, 7.484, 15.348], [0.004, 9.99, 15.341], [4.321, 2.493, 15.351], [2.882, 4.99, 15.346], [1.442, 7.481, 15.332], [2.886, 9.976, 15.347], [7.197, 2.494, 15.346], [5.759, 4.992, 15.33], [4.324, 7.486, 15.349], [1.427, 0.83, 16.394], [0.02, 3.327, 16.425], [-1.442, 5.821, 16.448], [-2.879, 8.316, 16.448], [4.325, 0.831, 16.45], [2.88, 3.321, 16.436], [1.436, 5.826, 16.434], [0.008, 8.328, 16.392], [7.212, 0.831, 16.436], [5.753, 3.343, 16.423], [4.33, 5.824, 16.432], [2.874, 8.301, 16.424], [10.08, 0.846, 16.434], [8.634, 3.32, 16.435], [7.21, 5.809, 16.393], [5.762, 8.319, 16.447], [2.896, 5.033, 19.353], [-1.257, 3.629, 19.357], [6.19, 2.146, 19.36], [-0.372, 7.887, 19.362], [6.995, 6.445, 19.363], [-3.692, 10.771, 19.366], [3.758, 9.322, 19.359], [5.361, 4.552, 22.99], [1.241, 3.13, 22.991], [8.652, 1.705, 22.981], [2.069, 7.409, 22.99], [-2.045, 5.986, 22.99], [-1.229, 10.254, 22.991], [6.188, 8.826, 22.99], [7.825, 4.079, 26.506], [3.711, 2.654, 26.506], [-0.403, 1.229, 26.506], [4.534, 6.93, 26.506], [0.42, 5.504, 26.506], [1.242, 9.78, 26.506], [-2.872, 8.355, 26.506], [2.888, 5.029, 30.008], [-1.226, 3.604, 30.008], [6.18, 2.179, 30.008], [-0.403, 7.88, 30.008], [7.002, 6.455, 30.008], [-3.695, 10.73, 30.008], [3.711, 9.305, 30.008]]}, "work_of_adhesion_is_capped": "The calculated work to part is larger than the metal's own work of cohesion, so the work of adhesion is the latter. The work to part is the interface's, and a margin of under about 0.1 J/m² doesn't settle which would break first.", "run_times": ["search of a film's placings with PET-MAD (156 atoms): 110 s on 16 vCPUs (AMD EPYC).", "r²SCAN+rVV10 relaxation of a slab, 5 runs (28 to 156 atoms): 25 to 465 s each on 16 vCPUs (AMD EPYC, Intel Xeon)."]}